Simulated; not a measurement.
{"material": "amorphous Zn₄₈Ga₂₂Sn₁₈In₁₂ oxide", "family": "amorphous oxide semiconductors", "design": {"base": "Zn", "second": "Sn", "second_percent": 18, "third": "In", "third_percent": 12, "fourth": "Ga", "fourth_percent": 22}, "nominal_atomic_percent": {"Ga": 9.36, "In": 5.11, "O": 57.45, "Sn": 7.66, "Zn": 20.43}, "method": "One cell of this glass, which learned potentials quenched from the melt and DFT then relaxed. One cell's values scatter about the glass's. Springs kept the hot anions from pairing. So fast a quench leaves more disorder than a real glass has, and the composition may really crystallise or unmix. VASP then calculated the cells in r²SCAN+rVV10 at one k-point, without spin. A cell counts as relaxed if no force is over 0.15 eV/Å. A learned potential proposes how the ions follow a strain or a field, and directions in which it slides are pinned. That can leave one cell's modulus a fifth too high. The moduli are Voigt's averages, an upper bound. Neighbours are counted within 1.32 times the cation's usual distance to its three nearest anions, and their means are over the cations. The mean bond length averages each kind of bond's median. The formation energy is from the elements' crystals and molecules, whose runs had their own cutoff and k-meshes, with no correction. The electrons' responses are plain r²SCAN's. The spectrum is of independent electrons on a finer mesh, with the empty bands raised by HSE06's shift. Tauc's line is fitted where α is 30,000 to 200,000 per cm, and no gap is given where it ends well below the cells' lowest transitions. The index is at 633 nm, from ε∞ in a finite field, with that spectrum's dispersion.", "check_against_measurements": {"summary": "Against measurements on dense films and bulk glasses of oxides and oxynitrides, this method's mean error, and its root-mean-square error in a change, were: density 1% low and 5% (45 cases); Young's modulus 18% low and 21% (29 cases); index 1% high and 3% (34 cases); dielectric constant κ 3% low and 37% (76 cases); Tauc gap 13% low and 23% (31 cases, and 1 with no value). Over amorphous materials of all sorts, they were 1% high and 2% for 50 bond lengths, and 1% high and 13% for 53 coordination numbers. No formation energy or thermal conductivity was compared.", "properties": {"density": {"bar": "met", "least_change_taken_as_resolved": "12%"}, "Young's modulus": {"bar": "missed, with an error in a change of 21% (23% among films), against a bar of 11% and 64% for predicting no change", "least_change_taken_as_resolved": "26%"}, "refractive index": {"bar": "missed, with an error in a change of 4.1% among films, against a bar of 3.5% and 19% for predicting no change", "least_change_taken_as_resolved": "7%"}, "dielectric constant κ": {"bar": "missed, with an error in a change of 37% (45% among films), against a bar of 15% and 90% for predicting no change", "least_change_taken_as_resolved": "57%"}, "mean bond length": {"bar": "missed, with an error in a change of 2.7% among films, against a bar of 2% and 22% for predicting no change", "least_change_taken_as_resolved": "4%"}, "mean coordination number": {"bar": "missed, with an error in a change of 13% (15% among films), against a bar of 10% and 69% for predicting no change", "least_change_taken_as_resolved": "17%"}}}, "atoms_in_the_cell": {"Ga": 9, "In": 5, "O": 57, "Sn": 8, "Zn": 20}, "density_g_per_cm3": 6.016, "youngs_modulus_gpa": 107.241, "mean_coordination": 4.69, "mean_bond_length_angstrom": 2.004, "formation_energy_ev_per_atom": -1.754, "bulk_modulus_gpa": 120.311, "shear_modulus_gpa": 39.677, "failures": [], "structure_from_the_learned_potential": {"cubic_cell_side_angstrom": 10.667, "positions_angstrom": {"Ga": [[10.595, 5.423, 8.782], [8.311, 0.353, 4.148], [0.253, 10.026, 6.015], [7.237, 3.326, 2.792], [2.954, 9.238, 2.469], [8.154, 8.851, 1.814], [0.542, 4.432, 4.295], [3.096, 8.249, 6.829], [5.299, 8.123, 0.848]], "In": [[1.112, 0.965, 3.721], [8.977, 9.869, 9.059], [3.135, 9.73, 9.327], [9.123, 1.473, 0.97], [5.554, 3.621, 10.539]], "O": [[7.46, 9.497, 3.445], [9.767, 8.06, 1.787], [4.429, 4.644, 6.327], [9.88, 3.672, 8.283], [7.342, 2.283, 0.001], [1.675, 5.335, 5.47], [2.926, 2.868, 1.172], [4.703, 8.559, 2.58], [5.164, 10.366, 4.94], [4.11, 7.643, 5.415], [6.98, 3.393, 7.254], [2.727, 9.875, 0.701], [2.975, 0.287, 3.09], [1.396, 8.492, 6.06], [1.8, 8.006, 3.026], [8.183, 1.744, 2.857], [10.122, 1.461, 6.723], [9.501, 9.425, 7.014], [10.021, 6.576, 7.513], [10.08, 10.455, 4.334], [7.066, 4.894, 9.637], [7.787, 7.997, 8.749], [6.777, 8.766, 6.281], [9.71, 6.008, 10.316], [9.832, 1.141, 9.584], [7.06, 0.042, 8.572], [10.007, 3.416, 0.634], [4.922, 6.773, 8.351], [4.488, 2.406, 4.22], [3.595, 5.338, 3.133], [0.372, 0.98, 1.693], [9.543, 4.176, 5.178], [6.392, 6.691, 3.796], [1.846, 6.472, 0.329], [9.379, 7.152, 4.9], [4.119, 4.274, 9.226], [5.428, 0.591, 1.551], [5.721, 3.874, 1.913], [1.926, 0.812, 9.335], [4.72, 1.626, 9.936], [4.079, 9.722, 7.441], [1.719, 5.293, 8.522], [1.701, 0.469, 5.69], [2.119, 2.672, 7.454], [8.273, 4.891, 2.64], [4.58, 6.454, 0.582], [0.062, 9.154, 9.877], [1.312, 3.014, 3.475], [7.569, 1.294, 5.57], [8.079, 10.264, 0.541], [7.404, 6.016, 6.425], [6.902, 3.853, 4.559], [7.056, 7.617, 1.01], [0.374, 5.636, 2.903], [5.197, 9.312, 10.094], [2.546, 7.864, 8.605], [4.814, 1.604, 6.956]], "Sn": [[5.522, 3.054, 5.795], [8.71, 2.83, 6.457], [6.31, 0.46, 10.411], [8.465, 7.684, 6.833], [8.007, 5.618, 4.532], [3.306, 6.161, 9.575], [0.532, 1.925, 8.34], [5.762, 8.501, 4.476]], "Zn": [[1.07, 2.933, 1.324], [0.267, 7.579, 0.197], [2.564, 4.441, 7.014], [6.326, 0.153, 6.741], [5.854, 8.478, 8.263], [0.86, 10.545, 0.201], [3.569, 1.082, 0.969], [3.56, 0.422, 5.985], [3.533, 3.409, 2.902], [2.212, 6.263, 2.176], [8.529, 3.595, 9.738], [7.787, 6.618, 10.145], [9.783, 5.194, 1.468], [0.585, 6.786, 6.103], [3.686, 5.853, 4.946], [5.361, 5.78, 2.347], [3.679, 2.326, 8.514], [6.089, 5.312, 7.822], [4.972, 0.736, 3.351], [10.624, 7.66, 3.432]]}}, "structure_relaxed_by_dft": {"cubic_cell_side_angstrom": 10.645, "positions_angstrom": {"Ga": [[10.563, 5.402, 8.777], [8.291, 0.34, 4.138], [0.239, 10.031, 6.007], [7.222, 3.312, 2.772], [2.954, 9.22, 2.472], [8.139, 8.833, 1.803], [0.551, 4.422, 4.29], [3.083, 8.248, 6.812], [5.287, 8.108, 0.839]], "In": [[1.117, 0.964, 3.697], [8.948, 9.849, 9.035], [3.151, 9.732, 9.304], [9.117, 1.482, 0.961], [5.504, 3.618, 10.532]], "O": [[7.439, 9.461, 3.444], [9.775, 8.081, 1.784], [4.437, 4.642, 6.318], [9.852, 3.65, 8.254], [7.315, 2.296, 0.025], [1.686, 5.331, 5.466], [2.952, 2.887, 1.145], [4.701, 8.529, 2.582], [5.162, 10.347, 4.928], [4.106, 7.63, 5.406], [6.981, 3.366, 7.256], [2.721, 9.821, 0.694], [2.986, 0.313, 3.053], [1.381, 8.494, 6.053], [1.804, 7.994, 3.064], [8.18, 1.732, 2.849], [10.112, 1.422, 6.716], [9.463, 9.405, 6.997], [9.991, 6.551, 7.501], [10.065, 10.428, 4.31], [7.019, 4.881, 9.622], [7.761, 7.981, 8.737], [6.759, 8.739, 6.275], [9.676, 6.002, 10.305], [9.794, 1.141, 9.561], [7.052, 0.072, 8.551], [10.01, 3.41, 0.607], [4.894, 6.764, 8.331], [4.477, 2.4, 4.227], [3.586, 5.332, 3.126], [0.385, 0.979, 1.683], [9.531, 4.148, 5.169], [6.384, 6.671, 3.793], [1.836, 6.45, 0.336], [9.352, 7.14, 4.895], [4.104, 4.265, 9.185], [5.427, 0.573, 1.546], [5.691, 3.866, 1.919], [1.916, 0.81, 9.329], [4.696, 1.611, 9.916], [4.087, 9.716, 7.422], [1.711, 5.281, 8.509], [1.708, 0.477, 5.658], [2.099, 2.664, 7.426], [8.26, 4.878, 2.628], [4.567, 6.434, 0.568], [0.062, 9.129, 9.825], [1.332, 3.012, 3.453], [7.559, 1.286, 5.564], [8.066, 10.247, 0.532], [7.387, 5.984, 6.42], [6.892, 3.836, 4.547], [7.041, 7.579, 1.021], [0.363, 5.637, 2.908], [5.2, 9.3, 10.064], [2.533, 7.864, 8.591], [4.801, 1.607, 6.948]], "Sn": [[5.524, 3.048, 5.791], [8.706, 2.807, 6.454], [6.3, 0.471, 10.385], [8.442, 7.658, 6.824], [7.991, 5.598, 4.525], [3.292, 6.159, 9.552], [0.529, 1.924, 8.338], [5.754, 8.477, 4.473]], "Zn": [[1.092, 2.933, 1.304], [0.267, 7.571, 0.197], [2.579, 4.433, 7.009], [6.304, 0.146, 6.732], [5.832, 8.46, 8.23], [0.852, 10.494, 0.21], [3.551, 1.074, 0.988], [3.561, 0.444, 5.944], [3.526, 3.405, 2.905], [2.192, 6.252, 2.188], [8.478, 3.582, 9.693], [7.756, 6.597, 10.125], [9.776, 5.179, 1.461], [0.593, 6.778, 6.11], [3.676, 5.846, 4.935], [5.352, 5.78, 2.344], [3.663, 2.325, 8.492], [6.052, 5.294, 7.803], [4.994, 0.748, 3.344], [10.599, 7.673, 3.445]]}}, "run_times": ["melt and quench on the learned potential PET-MAD-S 1.6 (with VASP's single points, to correct its pressure), 6 runs (96 to 99 atoms): 2,632 to 3,955 s each on 16 vCPUs (AMD EPYC).", "r²SCAN+rVV10 relaxation in VASP, 6 runs (96 to 99 atoms): 890 to 5,742 s each on 16 vCPUs (AMD EPYC, Intel Xeon).", "r²SCAN response to a field in VASP, 4 runs (96 to 99 atoms): 1,619 to 2,675 s each on 16 vCPUs (AMD EPYC, Intel Xeon).", "r²SCAN+rVV10 force constants in VASP, 4 runs (96 to 99 atoms): 1,908 to 3,015 s each on 16 vCPUs (AMD EPYC, Intel Xeon).", "r²SCAN+rVV10 elastic constants in VASP, 6 runs (96 to 99 atoms): 3,111 to 4,604 s each on 16 vCPUs (AMD EPYC, Intel Xeon).", "HSE06 levels in VASP, 4 runs (96 to 99 atoms): 154 to 477 s each on 16 vCPUs (AMD EPYC, Intel Xeon).", "r²SCAN optical spectrum in VASP, 4 runs (96 to 99 atoms): 1,731 to 2,566 s each on 16 vCPUs (AMD EPYC, Intel Xeon)."]}